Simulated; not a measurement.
{"formula": "C10H10Br6CuN2", "space_group": "P-1", "property": "magnetic ground state among collinear orders", "method": {"name": "r²SCAN+rVV10", "program": "dft", "known_error": "On insulators without a U in our tests, it told rightly whether a magnet has a net moment or is an antiferromagnet in 124 of 135, missed measured ordered moments by 0.4 μB on average, and gave an order to 9 of 22 that really have none. Its competing phases and elements may have used any of our builds. Put on one zero, their energies agreed within 0.13 meV per atom in nine of ten, but about one magnetic run in fifty ended in another state."}, "notes": ["The moments are spins alone, and a site's is that within a sphere whose radius is about 0.4 of its atom's shortest bond.", "A label such as Br1 counts that element's sites, in the structure's order.", "r²SCAN binds monovalent Cu in halides too weakly against divalent Cu and the metal, by 0.3 to 0.5 eV for each Cu atom in our tests against measurement. So it makes the real CuCl, CuBr and CuI unstable, and halides with less Cu too stable.", "Without a U, the gap in r²SCAN+rVV10 of a compound with moments on an open d shell can be several times too narrow."], "caution": "Some of these results are doubtful; see the notes after them.", "values": {"magnetic_order": "ferromagnetic", "kind_of_order_is_decided_in_this_method": false, "net_moment_μB_per_formula_unit": 1.0, "magnetisation_T": 0.027, "site_moments_μB": {"Cu": 0.51, "Br1": 0.07, "Br2": 0.08, "Br4": 0.07, "Br6": 0.08}, "list_of_orders": [{"order": "spins opposed in none of the Cu–Cu pairs at 6.50 Å, none at 8.49 Å, all at 8.67 Å and all at 9.18 Å", "energy_meV_per_magnetic_atom": -0.1}, {"order": "spins opposed in all of the Cu–Cu pairs at 6.50 Å, none at 8.49 Å, none at 8.67 Å and none at 9.18 Å", "energy_meV_per_magnetic_atom": -0.1}, {"order": "spins opposed in none of the Cu–Cu pairs at 6.50 Å, all at 8.49 Å, all at 8.67 Å and all at 9.18 Å", "energy_meV_per_magnetic_atom": -0.1}, {"order": "spins opposed in none of the Cu–Cu pairs at 6.50 Å, none at 8.49 Å, all at 8.67 Å and none at 9.18 Å", "energy_meV_per_magnetic_atom": -0.1}, {"order": "parallel spins", "energy_meV_per_magnetic_atom": 0}]}, "structure": {"cell": {"a": 6.5, "b": 8.492, "c": 15.915, "alpha": 89.82, "beta": 89.52, "gamma": 78.11}, "sites": [["N", "2i", 0.0946, 0.3559, 0.1323], ["N", "2i", 0.3994, 0.641, 0.5994], ["H", "2i", 0.0179, 0.5395, 0.8649], ["H", "2i", 0.0896, 0.7662, 0.7966], ["H", "2i", 0.181, 0.9754, 0.1967], ["H", "2i", 0.1932, 0.5974, 0.5086], ["H", "2i", 0.2802, 0.4742, 0.0596], ["H", "2i", 0.3314, 0.5776, 0.6433], ["H", "2i", 0.3398, 0.1312, 0.5622], ["H", "2i", 0.359, 0.7437, 0.3976], ["H", "2i", 0.3941, 0.3131, 0.3108], ["H", "2i", 0.483, 0.0265, 0.8823], ["Cu", "2i", 0.1975, 0.2826, 0.7585], ["C", "2i", 0.0591, 0.2229, 0.1707], ["C", "2i", 0.21, 0.083, 0.1663], ["C", "2i", 0.2698, 0.3606, 0.0883], ["C", "2i", 0.3242, 0.6544, 0.5208], ["C", "2i", 0.3461, 0.209, 0.4333], ["C", "2i", 0.3958, 0.0819, 0.122], ["C", "2i", 0.4149, 0.1951, 0.5159], ["C", "2i", 0.4236, 0.2221, 0.0825], ["C", "2i", 0.4171, 0.7356, 0.4614], ["C", "2i", 0.4406, 0.294, 0.3756], ["Br", "2i", 0.0214, 0.4228, 0.6406], ["Br", "2i", 0.0904, 0.2477, 0.9], ["Br", "2i", 0.1286, 0.1116, 0.3961], ["Br", "2i", 0.2526, 0.0133, 0.7104], ["Br", "2i", 0.3344, 0.7741, 0.9825], ["Br", "2i", 0.4226, 0.4645, 0.788]], "relaxed_in": "r²SCAN+rVV10", "starting_structure": "a measured one from the Crystallography Open Database"}, "ground_state": {"method": "r²SCAN+rVV10", "program": "dft", "energy_above_hull_meV_per_atom": 204}, "notes_on_the_results": {"notes": ["By their coarse meshes of k-points, the list's energies can be several meV off.", "The lowest orders that were compared lie within 1 meV per magnetic atom of each other, so in this method the crystal would order only below about 10 K, if at all, unless other pairs of spins couple more strongly.", "The magnetic order is undecided, since the lowest states are too close to rank with confidence. One of them has opposed spins and no net moment, and the values are for another.", "No state is clearly lower than this one, of those found from 17 collinear starts. The list's distances and energies, per Cu, are from rougher runs with fewer k-points, on the structure relaxed from parallel spins. With the full k-points, and relaxed only where that promised a gain, the best other state lies 0.1 meV per Cu lower. That is so slight that parallel spins are shown by convention. The gap depends on the order: in r²SCAN+rVV10 and on the same k-points, another state, with opposed spins and no net moment, has a gap that is 0.05 eV wider. The list leaves out further states, from −0.1 up."]}}